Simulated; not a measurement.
{"formula": "Rb3K2CuSb2", "space_group": "R-3m", "property": "effective masses", "method": {"name": "r²SCAN+rVV10 without spin–orbit coupling or phonons, as the bare bands' conductivity masses, averaged over each edge's carriers at 300 K", "program": "The DFT code and BoltzTraP2 26.3.1", "known_error": "In our tests against HSE06 with spin–orbit coupling, r²SCAN's mean masses were 8% off for the electrons of 12 semiconductors and 13% off for the holes of nine, which were mostly too light."}, "notes": ["A carrier's mass is the harmonic mean over directions.", "The distance to the next band is the least at one k-point, among the states within 0.1 eV of the edge.", "Spin–orbit coupling on its heavy atoms can change the masses markedly.", "Spin–orbit coupling splits a degenerate valence top, and can make the holes' density-of-states mass lighter.", "Coordinates of k are in the reciprocal axes of the conventional cell.", "The remaining notes are on the crystal's structure and ground state.", "The gap in r²SCAN+rVV10 is typically 20 to 30% too narrow, by our tests.", "With spin–orbit coupling a gap in r²SCAN+rVV10 is usually too narrow, so it needn't be nearer the real one than the gap without."], "values": {"electron_mass_mₑ": 0.22, "electron_masses_by_direction_mₑ": {"in the ab plane": 0.23, "along c": 0.21}, "electron_density_of_states_mass_mₑ": 0.22, "effective_density_of_conduction_states_at_300_K_per_cm3": 2.6e+18, "conduction_bottom_at": "Γ", "distance_to_the_next_conduction_band_eV": 1.14, "hole_mass_mₑ": 2.2, "hole_masses_by_direction_mₑ": {"in the ab plane": 3.1, "along c": 1.4}, "hole_density_of_states_mass_mₑ": 4.4, "effective_density_of_valence_states_at_300_K_per_cm3": 2.3e+20, "valence_top_at": "zone-boundary point k = (0, 0, 1.5)", "distance_to_the_next_valence_band_eV": 0.0}, "structure": {"cell": {"a": 6.015, "c": 28.089}, "sites": [["Rb", "3a", 0, 0, 0], ["Rb", "6c", 0, 0, 0.1398], ["K", "6c", 0, 0, 0.2843], ["Cu", "3b", 0, 0, 0.5], ["Sb", "6c", 0, 0, 0.4117]], "relaxed_in": "r²SCAN+rVV10", "starting_structure": "a calculated one from the Open Quantum Materials Database"}, "ground_state": {"method": "r²SCAN+rVV10", "program": "dft", "energy_above_hull_meV_per_atom": 0, "magnetic_order": "none"}, "notes_on_the_results": {"notes": ["Two bands meet at the valence top, to within 5 meV."]}, "run_times": {"this_property": ["r²SCAN+rVV10 single point with band energies, 2 runs (8 atoms, 32 k-points): 6 s (bands at 28 k-points) and 7 s (bands at 41 k-points) on 4 vCPUs (AMD EPYC).", "r²SCAN+rVV10 single point with band energies, 4 runs (8 atoms, 32 k-points): from 10 s (bands at 177 k-points) to 22 s (bands at 320 k-points) on 16 vCPUs (Intel Xeon), summing to 54 s.", "BoltzTraP2, band interpolation and Boltzmann transport (8 atoms, 3 bands, 353 irreducible k-points): 12 s on 4 vCPUs (AMD EPYC).", "Together these used 16 vCPU-minutes."]}}